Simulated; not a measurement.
{"formula": "Rh5Pt", "space_group": "P4/mmm", "property": "electric field gradients and quadrupole couplings", "method": {"name": "r²SCAN", "program": "dft", "known_error": "These runs use's own PAW data, which differ from the ground state's."}, "notes": ["The gradients are for atoms at rest. Vzz is the tensor's principal value of largest size. A site's number counts its element's sites in the structure's order.", "Spin–orbit coupling is left out, which can move the gradients at and beside Pt. In our tests it moved some heavy elements' by next to nothing, and Bi's in Bi₂Se₃ by over half.", "We haven't compared a gradient at Pt with measurement, so the known error doesn't cover it."], "caution": "Some of these results are doubtful; see the notes after them.", "values": {"sites": {"Rh1": {"Vzz_1e21_V_per_m2": -0.14, "asymmetry": 0.0}, "Rh2": {"Vzz_1e21_V_per_m2": null}, "Rh3": {"Vzz_1e21_V_per_m2": -0.44, "asymmetry": 0.0}, "Pt": {"Vzz_1e21_V_per_m2": 1.99, "asymmetry": 0.0, "Vzz_axis": "along c"}}}, "structure": {"cell": {"a": 2.701, "c": 11.496}, "sites": [["Rh", "1a", 0, 0, 0], ["Rh", "2g", 0, 0, 0.3272], ["Rh", "2h", 0.5, 0.5, 0.165], ["Pt", "1d", 0.5, 0.5, 0.5]], "relaxed_in": "r²SCAN", "starting_structure": "a calculated one from the Alexandria database"}, "ground_state": {"method": "r²SCAN", "program": "dft", "energy_above_hull_meV_per_atom": 7, "magnetic_order": "none"}, "notes_on_the_results": {"notes": ["In 10²¹ V/m², Vzz comes out as −0.08 (asymmetry 0.00) at Rh2. That isn't given as a value, since it changes much with the k-points.", "At Pt, a coarser mesh of k-points changes the gradient by 12%.", "By Löwdin's projections in the DFT code, Pt's d orbitals hold 8.87 electrons, and dxy + dx²−y² − (dxz + dyz)/2 − dz² is −0.02, with z along the axis of Vzz. These counts move charge from anions to cations, so they compare only between sites with like neighbours, and to about 0.03 electron. A positive imbalance makes Vzz more positive, but uneven p orbitals, which aren't counted, often outweigh it.", "The gradient at Pt is what is left of large parts that cancel.", "At Rh1 and Rh3, a coarser mesh of k-points may change the gradient by up to a quarter, or by 0.04 × 10²¹ V/m² where it is small.", "The remaining notes are on the crystal's structure and ground state.", "The crystal lies 7 meV per atom above another structure of this formula, one from Alexandria in space group Cmmm."]}, "run_times": {"this_property": ["r²SCAN single point with electric field gradients (6 atoms, 4,410 k-points): 34 s on 4 vCPUs (Intel Xeon).", "r²SCAN single point with electric field gradients on a coarser k-mesh as a check (6 atoms, 2,312 k-points): 48 s on 4 vCPUs (Intel Xeon).", "r²SCAN single point (6 atoms, 972 k-points): 15 s on 4 vCPUs (AMD EPYC).", "Together these used 6.5 vCPU-minutes."]}}